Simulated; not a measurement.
{"formula": "Ba2La(CO3)3F", "space_group": "P2_1/m", "property": "surface energy and band edges", "of": {"face": "(1 0 0)", "termination": "2 O, with O at 0.08 Å beneath it as cut"}, "method": {"name": "r²SCAN on a slab, with HSE06 for the band edges that are marked so", "program": "dft", "known_error": "In our tests on ten faces, ionisation energies were on average 0.4 eV off in HSE06 and 0.8 in r²SCAN, and up to 1.1 and 1.7 too low (MgO), and seven faces' affinities 0.3 and 0.4 eV off on average, and up to 0.9 and 1.2; the surface energy is untested."}, "notes": ["The band edges are the crystal's own, and leave out the face's states in the gap.", "The cut breaks 11.9 Ba–O (2.87 to 2.89 Å) and 3.0 La–O (2.51 Å) bonds per nm², for the two new faces together.", "The slab is bare and stoichiometric. A learned potential (PET-OMat) chose its cut and starting positions, from which r²SCAN relaxed it, with its middle held. A reconstruction may have been missed.", "The remaining notes are on the crystal's structure and ground state.", "The gap in r²SCAN is typically 20 to 30% too narrow, by our tests."], "values": {"surface_energy_J_per_m2": 0.41, "ionisation_energy_eV": 6.07, "electron_affinity_eV": 1.26, "ionisation_energy_hse06_eV": 6.95, "electron_affinity_hse06_eV": 0.35, "gap_at_face_eV": 4.64, "filled_surface_states_above_valence_top_eV": 0.16, "tensile_surface_stress_averaged_over_directions_N_per_m": 1.0, "outer_atoms_move_out_from_slab_middle_A": {"O": -0.13}}, "structure": {"cell": {"a": 6.656, "b": 5.118, "c": 13.144, "beta": 102.64}, "sites": [["Ba", "2e", 0.2152, 0.25, 0.4251], ["Ba", "2e", 0.2742, 0.25, 0.0835], ["La", "2e", 0.2262, 0.25, 0.7384], ["C", "2e", 0.6681, 0.25, 0.372], ["C", "2e", 0.7459, 0.25, 0.0718], ["C", "2e", 0.7856, 0.25, 0.7734], ["O", "2e", 0.611, 0.25, 0.799], ["O", "2e", 0.8083, 0.25, 0.3171], ["O", "2e", 0.8664, 0.25, 0.0086], ["O", "4f", 0.1221, 0.5338, 0.2375], ["O", "4f", 0.3215, 0.5322, 0.8989], ["O", "4f", 0.4016, 0.5309, 0.6039], ["F", "2e", 0.9814, 0.25, 0.5711]], "relaxed_in": "r²SCAN", "starting_structure": "a calculated one from the Materials Project", "slab": {"atoms": 96, "thickness_A": 19.5, "surface_cell": {"a": 5.12, "b": 13.14, "gamma": 90.0}}}, "ground_state": {"method": "r²SCAN", "program": "dft", "energy_above_hull_meV_per_atom": 0, "magnetic_order": "none"}, "run_times": {"this_property": ["The learned potential PET-OMat, first guess at the structure, which DFT may not use (32 atoms): 10 s on 4 vCPUs (Intel Xeon).", "The learned potential PET-OMat, screening and relaxations of candidate slabs, 4 runs: from 2.0 min (at most 128 atoms, 1 face) to 18 min (at most 128 atoms, 13 faces) on 16 vCPUs, summing to 35 min.", "r²SCAN relaxation in a fixed cell, 10 runs (cell with vacuum): from 13 s (32 atoms, 12 k-points, 5 steps) to 3.1 min (192 atoms, 3 k-points, 6 steps) on 16 vCPUs, summing to 12 min.", "r²SCAN single point, 11 runs (cell with vacuum): from 24 s (64 atoms, 16 k-points) to 2.1 min (192 atoms, 4 k-points) on 16 vCPUs, summing to 9.6 min.", "r²SCAN single point, 7 runs: from 14 s (32 atoms, 32 k-points) to 59 s (32 atoms, 16 k-points, cell with vacuum) on 4 vCPUs (Intel Xeon), summing to 3.7 min.", "r²SCAN single point with band energies, 5 runs (cell with vacuum): from 55 s (64 atoms, 16 k-points, bands at 22 k-points) to 4.0 min (192 atoms, 4 k-points, bands at 11 k-points) on 16 vCPUs (Intel Xeon), summing to 11 min.", "r²SCAN single point with band energies, 2 runs (32 atoms, bands at 1 k-point): 19 s (12 k-points) and 22 s (18 k-points) on 4 vCPUs (Intel Xeon).", "HSE06 single point with band energies (32 atoms, 12 k-points, bands at 3 k-points): 25 s on 16 vCPUs (AMD EPYC).", "HSE06 single point, 5 runs (cell with vacuum): from 29 s (32 atoms, 6 k-points) to 2.6 min (128 atoms, 2 k-points) on 16 vCPUs (Intel Xeon), summing to 7.2 min.", "Together these used 21 vCPU-hours.", "These runs were for 5 cuts of its faces together."]}}